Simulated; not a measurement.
{"formula": "Ca2In", "space_group": "Pnma", "property": "relaxed structure and formation energy", "method": {"name": "r²SCAN", "program": "dft", "known_error": "On alloys and other crystals with few anions or none in our tests, it missed measured formation enthalpies by 0.05 eV per atom and volumes by 1.5% on average."}, "notes": ["A learned potential took the relaxation's first steps, and DFT finished it. No distortion of lower symmetry was looked for, except any that an order of spins or orbitals brings, so the crystal may be unstable against one.", "The hull is built from a list of measured and predicted phases of these elements, in the same method. Most of those were relaxed by a learned potential and then loosely by DFT, which in a few left the potential's cell as it was.", "The states at the Fermi level are averaged over about 0.1 eV.", "A label such as Ca1 counts that element's sites, in the structure's order.", "The formation energy is relative to fcc Ca and tetragonal In."], "caution": "Some of these results are doubtful; see the notes after them.", "structure": {"cell": {"a": 7.24, "b": 5.366, "c": 9.914}, "sites": [["Ca", "4c", 0.0332, 0.25, 0.2008], ["Ca", "4c", 0.1734, 0.25, 0.5663], ["In", "4c", 0.2259, 0.25, 0.8888]], "relaxed_in": "r²SCAN", "before_relaxation": {"source": "a measured one from the Crystallography Open Database", "space_group": "Pnma", "cell": {"a": 7.275, "b": 5.371, "c": 9.99}, "sites": [["Ca", "4c", 0.0343, 0.25, 0.2017], ["Ca", "4c", 0.1739, 0.25, 0.5648], ["In", "4c", 0.2244, 0.25, 0.8866]]}}, "values": {"formation_energy_eV_per_atom": -0.468, "energy_above_hull_meV_per_atom": 0, "cohesive_energy_eV_per_atom": 2.66, "band_gap_eV": 0.0, "states_at_fermi_level_per_eV_per_atom": 0.65, "unenhanced_sommerfeld_coefficient_mJ_per_K2_per_mol_of_atoms": 1.54, "density_g_per_cm3": 3.36, "volume_Å3_per_atom": 32.1, "magnetic_order": "none", "dimensions_of_bonding": 3, "is_polar": false, "nearest_neighbours_Å": {"Ca–In": 3.22}, "neighbours": {"Ca1": "5 In (3 at 3.39 and 2 at 3.70 Å) and 8 Ca at 3.67 to 3.84 Å", "Ca2": "5 In (4 at 3.22 to 3.29 and 1 at 4.03 Å) and 8 Ca at 3.67 to 3.90 Å", "In": "10 Ca at 3.22 to 4.03 Å"}, "lowest_mixture_of_other_formulas": [{"formula": "Ca8In3", "space_group": "P-1", "share_of_atoms": 0.733, "formation_energy_eV_per_atom": -0.423, "structure_is_from": "the Materials Project"}, {"formula": "CaIn", "space_group": "I4/mmm", "share_of_atoms": 0.267, "formation_energy_eV_per_atom": -0.586, "structure_is_from": "the Materials Project"}], "energy_above_that_mixture_meV_per_atom": -2}, "measured": ["Measured at an unlisted temperature: a = 7.275 Å, b = 5.371 Å and c = 9.990 Å (Zeitschrift für Naturforschung B 59, 619, 2004; COD 7222694). The relaxed volume is 1.3% smaller. In the measured cell, the relaxed fractional coordinates put every atom within 0.03 Å of its measured place.", "Measured: volume 32.53 Å³/atom (diffraction)."], "notes_on_the_results": {"notes": ["Learned potentials relaxed some other structures of this formula and put them higher, and DFT didn't calculate them, so one may still be lower. The nearest is in space group P-62m, and is estimated to lie about 15 meV per atom higher.", "The relaxed crystal is itself among the listed phases, one from the Materials Project, and the Materials Project or the COD lists a sample in its space group.", "No lower state came from starting with parallel or opposed spins."]}, "run_times": {"relaxation_and_ground_state": ["r²SCAN single point, 7 runs (12 atoms): from 10 s (96 k-points, light settings) to 3.6 min (90 k-points, spin-polarised, light settings) on 4 vCPUs (AMD EPYC), summing to 8.2 min.", "r²SCAN single point, 4 runs: from 5 s (12 atoms, 240 k-points) to 46 s (12 atoms, 90 k-points, spin-polarised, light settings) on 16 vCPUs (AMD EPYC), summing to 2.1 min.", "r²SCAN relaxation (12 atoms, 108 k-points, 5 steps): 16 s on 16 vCPUs (AMD EPYC).", "r²SCAN single point with band energies (12 atoms, 120 k-points, bands at 135 k-points): 26 s on 16 vCPUs (AMD EPYC).", "Together these used 77 vCPU-minutes."]}}